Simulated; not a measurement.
{"material": "amorphous Si₆₉H₃₁ at 1.891 g/cm³", "nominal_atomic_percent": {"H": 31.0, "Si": 69.0}, "how_its_cells_were_made": "Learned potentials (NEPs) cooled 6 melts of about 129 atoms (starting temperature 2000 to 2600 K) at 4.4 to 79 K/ps, at the stated density. Of several coolings of each, the amorphous one of lowest energy was annealed by the learned potential PET-MAD. The amorphous ones were 6 from NEP89. VASP, in r²SCAN+rVV10 without spin, then relaxed each glass's atoms at 0 K. Springs hindered gas molecules from forming while it was hot. The density is an input. So fast a quench leaves far more dangling bonds than a real film has, and the composition may really crystallise or unmix.", "cell": "Number 2 of 6. One cell's values scatter about the glass's.", "atoms_in_the_cell": {"H": 40, "Si": 89}, "structure": {"method": "A learned potential's quench, last relaxed in r²SCAN+rVV10 by our DFT code.", "cubic_cell_side_angstrom": 13.065, "positions_angstrom": {"H": [[10.16, 3.46, 5.17], [0.79, 6.28, 10.85], [12.6, 12.65, 4.83], [8.59, 8.33, 8.11], [11.17, 1.3, 0.95], [9.48, 1.17, 5.15], [1.81, 5.16, 7.82], [12.31, 2.27, 12.09], [11.73, 10.49, 2.57], [10.11, 6.17, 12.49], [2.29, 3.96, 10.51], [8.99, 5.42, 5.15], [2.46, 3.61, 6.2], [10.82, 5.53, 1.2], [8.66, 7.58, 5.98], [2.7, 6.55, 9.56], [10.69, 12.58, 8.05], [12.94, 2.19, 5.55], [10.19, 3.02, 12.22], [11.57, 8.85, 7.02], [10.31, 10.02, 8.2], [2.26, 2.55, 7.77], [6.7, 7.77, 6.79], [11.76, 1.99, 3.45], [12.37, 3.39, 1.17], [6.36, 1.04, 3.33], [10.92, 7.61, 2.41], [11.98, 6.9, 8.62], [1.33, 8.89, 7.7], [9.13, 1.17, 2.6], [7.86, 12.58, 3.49], [12.25, 5.07, 12.38], [12.12, 4.66, 9.56], [10.41, 2.22, 8.76], [10.14, 11.17, 1.54], [10.19, 3.32, 2.42], [11.44, 10.9, 5.75], [8.65, 12.74, 6.54], [11.69, 5.77, 6.21], [12.97, 12.46, 7.09]], "Si": [[9.09, 9.51, 8.87], [5.93, 9.96, 12.35], [1.72, 1.06, 3.23], [2.2, 0.76, 10.46], [5.74, 12.39, 11.85], [7.47, 11.13, 9.0], [1.18, 0.83, 0.98], [1.84, 8.95, 6.09], [6.09, 5.04, 6.32], [4.29, 5.9, 5.04], [8.84, 11.36, 0.83], [0.55, 11.73, 0.35], [2.51, 10.69, 12.4], [3.68, 2.34, 3.66], [9.21, 5.09, 8.26], [2.99, 3.82, 11.83], [5.73, 10.28, 5.21], [4.57, 5.33, 1.18], [8.99, 2.53, 2.02], [5.17, 2.53, 9.14], [5.6, 1.34, 4.58], [11.72, 9.72, 11.54], [7.5, 9.63, 3.84], [9.4, 8.57, 4.79], [7.27, 11.59, 2.54], [5.84, 6.28, 10.41], [9.19, 2.73, 8.06], [7.4, 12.77, 7.36], [5.6, 12.53, 5.98], [9.86, 6.56, 11.08], [12.76, 8.19, 0.08], [5.54, 9.83, 8.87], [2.48, 5.55, 0.23], [3.01, 5.92, 8.25], [0.15, 10.66, 2.4], [7.33, 3.79, 11.76], [6.27, 5.7, 12.68], [10.26, 6.8, 3.5], [5.06, 8.51, 10.68], [5.09, 4.85, 8.54], [4.92, 12.05, 2.16], [7.66, 12.87, 10.57], [1.41, 7.12, 11.92], [3.59, 7.48, 6.6], [2.72, 8.76, 11.01], [3.9, 10.61, 3.84], [8.01, 5.48, 10.22], [0.13, 8.23, 4.65], [4.94, 1.19, 0.18], [0.86, 5.81, 1.88], [2.73, 1.65, 12.58], [11.21, 5.82, 9.3], [4.6, 6.87, 2.95], [9.36, 13.02, 12.24], [9.62, 8.86, 11.02], [0.76, 12.16, 4.12], [13.05, 2.4, 4.07], [8.17, 9.37, 12.8], [7.33, 1.5, 8.88], [3.62, 12.06, 10.86], [11.69, 12.07, 11.96], [8.24, 5.94, 2.57], [11.42, 9.42, 5.65], [2.75, 4.17, 4.85], [12.13, 12.33, 8.31], [6.72, 7.69, 2.84], [9.18, 2.5, 5.74], [3.64, 11.09, 8.75], [12.37, 2.06, 0.5], [2.34, 11.22, 5.51], [5.18, 2.86, 11.46], [12.16, 6.12, 4.83], [8.97, 2.33, 12.74], [3.25, 8.75, 2.51], [0.04, 12.91, 10.29], [4.23, 10.18, 0.87], [5.04, 3.09, 1.84], [1.82, 9.71, 9.08], [3.51, 12.63, 7.05], [7.62, 7.3, 0.73], [6.98, 3.17, 5.14], [3.11, 1.51, 8.41], [12.06, 5.95, 0.5], [8.24, 5.96, 6.32], [0.92, 8.38, 2.31], [12.87, 10.59, 9.68], [7.19, 3.76, 2.84], [0.63, 4.63, 3.87], [5.54, 8.71, 6.9]]}}, "density": {"method": "It's an input.", "g_per_cm3": 1.89}, "pressure": {"method": "The static pressure at that density, in r²SCAN+rVV10 by our DFT code.", "known_error": "It was within 1.5 GPa of VASP's in 19 films. It depends on the quench, and isn't a prediction of a deposited film's stress.", "gpa": 0.2}, "thermal_conductivity": {"method": "Calculated by the harmonic theory of Allen and Feldman, in r²SCAN+rVV10 without spin, by our plane-wave PAW DFT code. That relaxed the cell's atoms again at its volume, to 0.003 eV/Å, and found its force constants by perturbation theory, at 500 eV and the k-point (¼, ¼, ¼). They were interpolated to 4×4×4 wavevectors. The long-ranged forces of the Born charges are left out in this cell, where the filled and empty levels at that k-point, which may be a defect's, lie within 0.5 eV, and the levels there are smeared by 0.05 eV. A mode's diffusivity sums its couplings to the others by the heat flux, and we gave that sum's delta function a Gaussian's standard deviation of 1.1 meV, which is four spacings of the lower half of the modes. The modes have Bose–Einstein statistics, and the structure is frozen at every temperature. Anharmonicity, the long free paths of sound waves, any electrons' heat and a film's interfaces are left out.", "known_error": "It failed its check, and can read far too low. For 17 films of silicon nitride, silicon and carbon at room temperature, it gave a median 0.7 of the measured value, and 0.4 to 1.0 for eight in ten. It told them apart no better than one constant does. Hydrogenated silicon came out at a third of the measured value, and a bulk diamond-like carbon at under a tenth. Three carbon films read 0.8 to 1.5 at room temperature, and 0.4 to 0.9 at 100 K.", "at_300_k_w_per_m_k": 0.488, "along_x_y_and_z_at_300_k_w_per_m_k": [0.418, 0.558, 0.487], "by_temperature_w_per_m_k": {"100 K": 0.308, "150 K": 0.391, "200 K": 0.439, "250 K": 0.469, "300 K": 0.488, "400 K": 0.509, "500 K": 0.521, "600 K": 0.527}}, "run_times": ["r²SCAN+rVV10 relaxation, perturbation theory and Allen–Feldman sums in our DFT code (129 atoms): 1,862 s on 16 vCPUs (AMD EPYC)."]}